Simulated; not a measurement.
{"formula": "LaV(PO4)2", "space_group": "C2", "property": "lattice thermal conductivity", "of": {"temperature_K": 300}, "method": {"name": "the phonons' Boltzmann equation with three-phonon, four-phonon and isotope scattering but none by spins, and wave-like tunnelling between branches, on forces from r²SCAN+U", "program": "The DFT code, phono3py 4.13 and FourPhonon 1.3, with our own scripts for the force constants", "known_error": "In our test of r²SCAN near 300 K on 44 crystals that are bonded in three dimensions, it lay typically 13% above single crystals' measured values and 50% above polycrystals', and one in ten was off by a factor of 2. None of those was a metal or a magnet, or held hydrogen."}, "notes": ["The crystal is taken as perfectly ordered, and any mixing of its elements on one kind of site, as in a solid solution, would usually lower the conductivity, and greatly if their masses differ widely.", "The conductivity is a mean over directions, for the perfect lattice as it is at 0 K, whether or not that survives to this temperature.", "The force constants were fitted to the forces in 70 randomly displaced supercells, with Born charges found by perturbation theory with PBEsol+U, on the crystal as relaxed in that, with a U of 2.4 eV on V.", "The strongest bonds set the cubic forces' share, which says little of a loosely held atom.", "The carriers' medians are weighted by the heat that each mode carries, and that of the free path needn't be the product of the other two. These medians follow whichever modes still carry the heat, so more scattering can raise them.", "Branches are counted from the lowest at each wavevector.", "The phonons' mesh has 630 wavevectors, and a listed mode's share of the heat is that of all its equivalent wavevectors together. The modes nearest Γ also stand for the longer waves that the mesh misses, so their shares, and those of the lowest frequencies, depend on the mesh.", "Tunnelling between branches is in the conductivity, and is left out of the shares of the heat and of the medians.", "An element's sites are numbered in the order in which the structure lists them.", "The heat capacity and the diffusivity too are the vibrations' alone.", "Wavevectors q are in the reciprocal axes of the conventional cell.", "The remaining notes are on the crystal's structure and ground state.", "In our tests on oxides, the gap in r²SCAN with a U missed measured ones by 0.5 eV on average, and was about as often too wide as too narrow.", "r²SCAN+U can choose the wrong magnetic order, or give one to a crystal that really has none."], "values": {"conductivity_W_per_m_K": 3.0, "conductivity_by_axis_W_per_m_K": {"a": 2.6, "b": 3.8, "c": 2.6}, "principal_conductivities_W_per_m_K": [2.4, 2.7, 3.8], "isotopically_pure_conductivity_W_per_m_K": 3.0, "conductivity_in_100_nm_grains_W_per_m_K": 2.3, "conductivity_by_axis_within_one_100_nm_grain_W_per_m_K": {"a": 2.1, "b": 3.1, "c": 1.8}, "frequency_below_which_heat_is_carried_in_100_nm_grains_cm-1": {"50%": 96, "90%": 398}, "percent_of_heat_by_the_lowest_three_branches_in_100_nm_grains": 53, "lattice_thermal_diffusivity_mm2_per_s": 1.4, "isochoric_heat_capacity_MJ_per_m3_K": 2.17, "heat_carriers": {"median_free_path_nm": 12, "median_speed_km_per_s": 3.0, "median_lifetime_ps": 4.3, "percent_of_heat_capacity_that_carries_half_the_heat": 0.85}, "frequency_below_which_heat_is_carried_cm-1": {"50%": 67, "90%": 341}, "percent_of_heat_by_frequency_cm-1": {"0 to 50": 38, "50 to 100": 23, "100 to 150": 8, "150 to 200": 7, "200 to 250": 5, "250 to 300": 4, "300 to 350": 3, "350 to 400": 2, "400 to 450": 2, "450 to 500": 2, "over 500": 4}, "percent_of_heat_by_branch": {"1": 16, "2": 24, "3": 23, "4": 3, "5": 3, "6": 2, "7 to 36": 28}, "modes_that_carry_the_most_heat": [{"branch": 3, "at": "q = (0, 0, 1/7)", "equivalent_wavevectors": 2, "frequency_cm-1": 42, "speed_km_per_s": 6.3, "lifetime_ps": 33, "percent_of_heat": 6.7}, {"branch": 3, "at": "q = (1/5, 0, 0)", "equivalent_wavevectors": 2, "frequency_cm-1": 44, "speed_km_per_s": 5.3, "lifetime_ps": 17, "percent_of_heat": 3.3}, {"branch": 3, "at": "q = (0, 1/9, 0)", "equivalent_wavevectors": 2, "frequency_cm-1": 50, "speed_km_per_s": 6.5, "lifetime_ps": 12, "percent_of_heat": 2.9}, {"branch": 2, "at": "q = (0, 1/9, 0)", "equivalent_wavevectors": 2, "frequency_cm-1": 31, "speed_km_per_s": 4.3, "lifetime_ps": 26, "percent_of_heat": 2.8}, {"branch": 1, "at": "q = (0, 0, 1/7)", "equivalent_wavevectors": 2, "frequency_cm-1": 22, "speed_km_per_s": 3.7, "lifetime_ps": 34, "percent_of_heat": 2.4}, {"branch": 1, "at": "q = (0, 1/9, 1/7)", "equivalent_wavevectors": 4, "frequency_cm-1": 30, "speed_km_per_s": 3.3, "lifetime_ps": 18, "percent_of_heat": 1.8}, {"branch": 3, "at": "q = (1/5, 1/9, 0)", "equivalent_wavevectors": 4, "frequency_cm-1": 64, "speed_km_per_s": 5.5, "lifetime_ps": 5.5, "percent_of_heat": 1.8}, {"branch": 2, "at": "q = (1/5, 1/9, 1/7)", "equivalent_wavevectors": 4, "frequency_cm-1": 47, "speed_km_per_s": 3.8, "lifetime_ps": 13, "percent_of_heat": 1.8}], "heat_capacity_weighted_anharmonic_linewidth_percent_of_frequency": 2.9, "cubic_forces_at_classical_thermal_displacements_percent_of_harmonic": 13, "four_phonon_percent_of_heat_carrying_phonons_scattering": 9, "tunnelling_percent_of_conductivity": 11}, "structure": {"cell": {"a": 7.942, "b": 5.236, "c": 7.281, "beta": 93.92}, "sites": [["La", "2a", 0, 0, 0], ["V", "2b", 0, 0.9639, 0.5], ["P", "4c", 0.1313, 0.4598, 0.2787], ["O", "4c", 0.0088, 0.2313, 0.2969], ["O", "4c", 0.0345, 0.7161, 0.2805], ["O", "4c", 0.1997, 0.4249, 0.087], ["O", "4c", 0.2385, 0.9528, 0.5599]], "relaxed_in": "r²SCAN+U (U = 1 eV on V)", "starting_structure": "a calculated one from the Alexandria database"}, "ground_state": {"method": "r²SCAN+U", "program": "dft", "energy_above_hull_meV_per_atom": 22, "magnetic_order": "antiferromagnetic"}, "notes_on_the_results": {"notes": ["The direction of the lowest principal value lies 41° from the normal to a and b.", "The forces are those of the antiferromagnetic state that was calculated, at 0 K. Its spins or orbitals then have less symmetry than the crystal, so the fit averages the force constants over their domains, and misses the harmonic forces by 0.5%. Heat that the spins carry is left out, and so is their scattering of phonons. That scattering would lower the lattice's part, above all where the spins are disordered. In our test at 300 K, MnF₂, MnO and MnTe, and NiO and Fe₂O₃ with a U, came out at 0.7 to 1.4 times their measured conductivities, but Cr₂O₃ at 3.4 times.", "The conductivity would be 9% higher without four-phonon scattering, and unchanged in the relaxation-time approximation.", "Our own correction for the longest sound waves, which phono3py's mesh samples poorly, gives 14% of the conductivity.", "The grains' walls are taken to scatter every phonon. The conductivity in grains includes 0.34 W/(m K) of tunnelling, which was calculated again with the walls' scattering added to the modes' widths. The values by axis within one grain include tunnelling.", "Tunnelling isn't calculated again for the mean values without four-phonon scattering and with one isotope of each element, but is held at 0.33 W/(m K).", "By the fitted force constants, the lowest optical mode at Γ is 86 cm⁻¹, moving the atoms mostly along b, with 46% of its kinetic energy on O (26% on O3) and 45% on La; and the lowest mode of the waves that double the cell, at q = (1, 0, 1/2), is 40 cm⁻¹, moving the atoms mostly along b, with 74% of its kinetic energy on La and 23% on O. Under 40 cm⁻¹ the fit can be off by tens of cm⁻¹, and can hide a weak instability. A mode can be low because its atoms are heavy, so these shares needn't show which atom is held most loosely.", "A separate calculation of its harmonic spectrum, by frozen waves, found no imaginary mode at its own wavevectors."]}, "run_times": {"this_property": ["Drawing of randomly displaced supercells: 3 s on 4 vCPUs (AMD EPYC).", "r²SCAN+U single point, 74 runs (spin-polarised): from 35 s (72 atoms, 8 k-points) to 6.4 min (120 atoms, 2×2×2 k-mesh) on 16 vCPUs, summing to 1.8 h.", "PBEsol+U single point, 3 runs (24 atoms, spin-polarised): from 10 s (45 k-points) to 28 s (160 k-points) on 16 vCPUs (AMD EPYC), summing to 54 s.", "PBEsol+U single point, 2 runs (24 atoms, 24 k-points, spin-polarised, light settings): 22 to 24 s each on 4 vCPUs (AMD EPYC).", "PBEsol+U search for the lowest filling of the orbitals, 2 runs (24 atoms, 12 k-points, spin-polarised, light settings): 21 to 98 s each on 4 vCPUs (AMD EPYC).", "PBEsol+U relaxation (24 atoms, 45 k-points, spin-polarised, 6 steps): 22 s on 16 vCPUs (AMD EPYC).", "PBEsol+U single point with band energies, 2 runs (24 atoms, 160 k-points, spin-polarised): 63 s (bands at 46 k-points) and 68 s (bands at 146 k-points) on 16 vCPUs (AMD EPYC).", "PBEsol+U DFPT permittivity and Born charges with their ground state (24 atoms, 54 k-points, further k-points of its own for the field's response, spin-polarised): 2.2 min on 16 vCPUs (AMD EPYC).", "phono3py and FourPhonon, phonon Boltzmann transport with three-phonon scattering and randomly sampled four-phonon processes, after a fit of force constants to given forces (12 atoms, 630 three-phonon q-points): 6.3 min on 16 vCPUs (AMD EPYC).", "Together these used 32 vCPU-hours."]}}